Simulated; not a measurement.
{"formula": "V2FeRu", "space_group": "P4/mmm", "property": "electric field gradients and quadrupole couplings", "method": {"name": "r²SCAN", "program": "dft", "known_error": "In our tests on 74 crystals, none a known magnet or with a U, 83 quadrupole couplings lay typically 10% from the measured ones, but small ones can be far off, and in four salts with nearly degenerate d orbitals Fe's Mössbauer splittings were mostly 1.6 to 3 times too large."}, "notes": ["The gradients are for atoms at rest. Vzz is the tensor's principal value of largest size. A coupling is the size of eQVzz/h, for the isotope's tabulated quadrupole moment Q (Stone, IAEA, INDC(NDS)-0833, 2021).", "The gradients are those of the magnetic state, whose order, uneven filling of the orbitals or slight distortion can give a site a gradient or an asymmetry that the structure's symmetry forbids. Where it makes a site's atoms differ, the largest is given. An NQR line leaves out the hyperfine field of that order, which would split it.", "The remaining notes are on the crystal's structure and ground state.", "r²SCAN puts the magnetic metals Cr, Fe and Co too low in energy beside many of their compounds, so one that has been made can seem unstable, most of all where that element is among its competing phases.", "A non-collinear magnetic order, of which none was calculated, may be lower.", "r²SCAN can give a metal moments that are too large, or that the real one lacks, and can choose the wrong order."], "caution": "Some of these results are doubtful; see the notes after them.", "values": {"sites": {"V": {"Vzz_1e21_V_per_m2": 0.1, "asymmetry": 0.0, "Vzz_axis": "along c", "isotope": "51V", "quadrupole_coupling_size_MHz": 0.129, "highest_NQR_line_MHz": 0.028}, "Fe": {"Vzz_1e21_V_per_m2": 1.46, "asymmetry": 0.0}, "Ru": {"Vzz_1e21_V_per_m2": 0.54, "asymmetry": 0.0, "isotope": "101Ru", "quadrupole_coupling_size_MHz": 6.06, "highest_NQR_line_MHz": 1.82}}}, "structure": {"cell": {"a": 2.949, "c": 5.888}, "sites": [["V", "2g", 0, 0, 0.2404], ["Fe", "1c", 0.5, 0.5, 0], ["Ru", "1d", 0.5, 0.5, 0.5]], "relaxed_in": "r²SCAN", "starting_structure": "a calculated one from the Alexandria database"}, "ground_state": {"method": "r²SCAN", "program": "dft", "energy_above_hull_meV_per_atom": 96, "magnetic_order": "ferrimagnetic"}, "notes_on_the_results": {"notes": ["By Löwdin's projections, V's d orbitals hold 3.91 electrons, and dxy + dx²−y² − (dxz + dyz)/2 − dz² is 0.00, with z along the axis of Vzz. These counts move charge from anions to cations, so they compare only between sites with like neighbours, and to about 0.03 electron. A positive imbalance makes Vzz more positive, but uneven p orbitals, which aren't counted, often outweigh it.", "At Fe and Ru, a coarser mesh of k-points may change the gradient by up to a quarter, or by 0.04 × 10²¹ V/m² where it is small."]}, "run_times": {"this_property": ["r²SCAN single point with electric field gradients, 2 runs (4 atoms, spin-polarised): 45 s (7,744 k-points) and 1.8 min (18,772 k-points) on 16 vCPUs (AMD EPYC).", "r²SCAN single point (4 atoms, 4,096 k-points, spin-polarised): 2.0 min on 4 vCPUs (AMD EPYC).", "Together these used 49 vCPU-minutes."]}}